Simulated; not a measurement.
{"formula": "Mg3Rh4Sn4", "space_group": "Immm", "property": "optical response and colour of a metal", "method": {"name": "r²SCAN", "program": "dft", "known_error": "In our tests on 21 metals, its reflectance near 633 nm missed the measured one by 4 percentage points in the median, but by 19 to 28 in copper, TiN and AuAl₂, and in an earlier test by 38 in VN."}, "notes": ["The spectrum is that of independent particles, without local fields or spin–orbit coupling. The free electrons' damping isn't calculated, but taken as 0.1 eV. The transitions between bands are smeared by 0.1 eV, and their lifetimes, which would smooth peaks and dips, are left out.", "A reflectance is a flat surface's at normal incidence, and the colour is that of its mirror reflection in daylight. They and ε are means over polarisations. The film is free-standing and has that mean ε, and the sunlight is AM1.5G. The sphere is far smaller than the wavelength, and a value for a range is a mean over photon energy.", "The lowest plasmon is taken as the first energy at which ε₁ rises through zero with an ε₂ under 2, or under 5 if that zero is sharp. The strongest peak of energy loss can lie far higher. Over 8 eV ε₁ often grazes zero, so the plasmon can be many eV wide, and another zero could have counted. Its energy hasn't been tested against measurement."], "values": {"unscreened_plasma_energy_of_free_electrons_eV": 3.6, "least_unscreened_plasma_energy_over_polarisations_eV": 3.21, "polarisation_of_plasmon_and_onset": "along c", "lowest_plasmon_eV": 15.68, "interband_onset_eV": null, "reflectance_percent": {"450 nm": 47, "550 nm": 52, "633 nm": 52, "650 nm": 52}, "permittivity_at_633_nm": {"ε1": -0.79, "ε2": 17}, "interband_ε2": {"0.5 eV": 87, "0.75 eV": 51, "1 eV": 30, "1.25 eV": 26, "1.5 eV": 22, "2 eV": 17, "3 eV": 12, "5 eV": 9.3}, "plasmonic_quality_−ε1/ε2_at_633_nm": 0.05, "colour_CIELAB": {"L*": 77, "a*": 0, "b*": 4, "C*": 4}, "sunlight_absorbed_by_an_opaque_piece_percent": 42, "daylight_through_a_10_nm_film_percent": 28, "width_of_hyperbolic_range_eV": 0.0, "absorption_of_a_small_sphere_in_water_um2_per_um3": {"400 to 700 nm": 17, "700 to 1350 nm": 5.7}, "mean_interband_ε2_from_800_to_2500_nm": 39}, "structure": {"cell": {"a": 3.143, "b": 8.311, "c": 15.482}, "sites": [["Mg", "2a", 0, 0, 0], ["Mg", "4j", 0.5, 0, 0.4066], ["Rh", "4h", 0, 0.2201, 0.5], ["Rh", "4i", 0, 0, 0.2529], ["Sn", "8l", 0, 0.2979, 0.3371]], "relaxed_in": "r²SCAN", "starting_structure": "a calculated one from the Alexandria database"}, "ground_state": {"method": "r²SCAN", "program": "dft", "energy_above_hull_meV_per_atom": 114, "magnetic_order": "none"}, "notes_on_the_results": {"notes": ["The free electrons' plasma energy is 3.60 eV (3.2 along a, 3.6 along b and 4.0 along c). The plasmon is given for light polarised along c, where the crystal conducts best. With the transitions between bands, the lowest plasmon lies at 15.68 eV, where that polarisation's ε₁ rises through zero and ε₂, with the free electrons' part, is 0.75.", "For light polarised along c, the ε₂ of the transitions between bands is already over 1 at 0.3 eV, the lowest energy that is looked at, so no onset is given. A clear window, in which it stays under 1 just above the plasmon, is looked for only where the plasmon lies under 5 eV.", "At 633 nm, by axis, ε is 5.0 + 13i along a, −4.5 + 21i along b and −2.9 + 17i along c. Depending on the polarisation, it reflects 41% along a, 59% along b and 55% along c, a contrast of 18 points.", "The absorption of a small sphere of it in water has no strong, clear peak between 0.5 and 5 eV, but rises to 57 μm² per μm³ by 5 eV. The sphere's plasmon needs ε₁ near −3.5 and a small ε₂.", "From 1.05 eV to 4.64 eV, ε₁ is negative for one polarisation and positive for another. But to count as hyperbolic it has to be larger in size than ε₂ in both, and no such range is 0.05 eV wide. Within that stretch it comes nearest at 3.56 eV, where ε is 4.0 + 11i along a, 1.4 + 10i along b and −3.6 + 9.4i along c."]}, "run_times": {"this_property": ["r²SCAN single point with independent-particle optics (11 atoms, 320 k-points, 160-point k-mesh for the optics, 159 bands, k·p interpolation between the k-points): 78 s on 4 vCPUs (AMD EPYC)."]}}